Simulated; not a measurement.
{"formula": "Sc3Zn", "space_group": "Imma", "property": "magnetic ground state among collinear orders", "method": {"name": "r²SCAN", "program": "dft", "known_error": "On metals with no moment on V to Ni or in an f shell in our tests, it told rightly whether a magnet has a net moment or is an antiferromagnet in 4 of 7, gave moments to 7 of 18 that have no magnetic order, and made weak magnets' moments several times too large. Its competing phases and elements may have used any of our builds. Put on one zero, their energies agreed within 0.13 meV per atom in nine of ten, but about one magnetic run in fifty ended in another state."}, "notes": ["The moments are spins alone, and a site's is that within a sphere whose radius is about 0.4 of its atom's shortest bond.", "A label such as Sc1 counts that element's sites, in the structure's order.", "The polarisation is averaged over about 0.1 eV."], "caution": "Some of these results are doubtful; see the notes after them.", "values": {"magnetic_order": "ferromagnetic", "kind_of_order_is_decided_in_this_method": false, "net_moment_μB_per_formula_unit": 0.71, "magnetisation_T": 0.097, "site_moments_μB": {"Sc1": 0.08, "Sc2": 0.19}, "spin_polarisation_at_fermi_level_percent": 56, "list_of_orders": [{"order": "parallel spins", "energy_meV_per_magnetic_atom": 0}, {"order": "spins opposed in half of the Sc2–Sc2 pairs at 3.21 Å and none at 3.61 Å", "energy_meV_per_magnetic_atom": 4.9}, {"order": "spins opposed in half of the Sc2–Sc2 pairs at 3.21 Å and all at 3.61 Å", "energy_meV_per_magnetic_atom": 5.6}, {"order": "spins opposed in none of the Sc2–Sc2 pairs at 3.21 Å and all at 3.61 Å", "energy_meV_per_magnetic_atom": 6.0}]}, "structure": {"cell": {"a": 6.31, "b": 8.716, "c": 6.235}, "sites": [["Sc", "4e", 0, 0.25, 0.0832], ["Sc", "8g", 0.25, 0.5427, 0.25], ["Zn", "4e", 0, 0.25, 0.5073]], "relaxed_in": "r²SCAN", "starting_structure": "a calculated one from the Alexandria database"}, "ground_state": {"method": "r²SCAN", "program": "dft", "energy_above_hull_meV_per_atom": 65}, "notes_on_the_results": {"notes": ["By their coarse meshes of k-points, the list's energies can be several meV off.", "The magnetic order is undecided, since the lowest states are too close to rank with confidence. One of them has opposed spins and no net moment, and the values are for another. DFT often gives a metal weak moments that the real one lacks, so this one's may not be real.", "This is the lowest state found from 13 collinear starts. The list's distances and energies, per magnetic atom, are from rougher runs with fewer k-points, on the structure relaxed from parallel spins. With the two compared states relaxed and with the full k-points, the best other state lies 3.9 meV per magnetic atom higher. The list leaves out the state without moments, which lies at +8.8. The atoms that count as magnetic here are 2/3 of the Sc."]}}